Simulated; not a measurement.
{"formula": "Ba3In2O5F2", "space_group": "I4/mmm", "property": "infrared spectrum", "method": {"name": "r²SCAN, from the harmonic vibrations at Γ and the Born charges", "program": "dft", "known_error": "In our tests of r²SCAN on 200 measured infrared and Raman lines of 41 crystals, half of the frequencies were within 1.6% and nine in ten within 7%, soft ones worst, but no intensity was compared with a measurement."}, "notes": ["By symmetry, the optical modes are 4A1g + B1g + 5Eg, seen in Raman spectra alone; 5A2u + 6Eu, seen in infrared spectra alone; and B2u, seen in neither.", "The lines are at their harmonic, transverse frequencies. Stability away from Γ wasn't calculated. Intensities are areas, averaged over directions and for a mole of the formula as it's written. A relative one has the largest as 100, and is null where symmetry forbids the line. Brackets give the direction of the field that is absorbed. Only the main shares of the kinetic energy are given. A line with no motion named may still stretch bonds.", "The remaining notes are on the crystal's structure and ground state.", "The gap of an oxide of Zn, Cd, In or tetravalent Sn in r²SCAN is often half the real one."], "values": {"infrared_active_lines": 11, "strongest_line_cm-1": 252, "its_intensity_km_per_mol": 2107, "total_intensity_km_per_mol": 6468, "highest_polar_longitudinal_frequency_cm-1": 705, "lines": [{"frequency_cm-1": 51, "symmetry": "Eg", "relative_intensity": null, "raman_active": true, "kinetic_energy": "Ba 65%, In 24%"}, {"frequency_cm-1": 57, "symmetry": "Eu (⊥ c)", "relative_intensity": 9, "raman_active": false, "kinetic_energy": "Ba 94%"}, {"frequency_cm-1": 90, "symmetry": "A2u (∥ c)", "relative_intensity": 12, "raman_active": false, "kinetic_energy": "Ba 79%"}, {"frequency_cm-1": 102, "symmetry": "Eu (⊥ c)", "relative_intensity": 34, "raman_active": false, "kinetic_energy": "F 51%, Ba 31%"}, {"frequency_cm-1": 113, "symmetry": "Eg", "relative_intensity": null, "raman_active": true, "kinetic_energy": "F 50%, In 25%, Ba 21%"}, {"frequency_cm-1": 121, "symmetry": "A1g", "relative_intensity": null, "raman_active": true, "kinetic_energy": "Ba 78%"}, {"frequency_cm-1": 125, "symmetry": "A2u (∥ c)", "relative_intensity": 0, "raman_active": false, "kinetic_energy": "In 58%, Ba 35%"}, {"frequency_cm-1": 130, "symmetry": "Eu (⊥ c)", "relative_intensity": 0, "raman_active": false, "kinetic_energy": "F 43%, O 23%, In 22%"}, {"frequency_cm-1": 150, "symmetry": "Eg", "relative_intensity": null, "raman_active": true, "kinetic_energy": "F 49%, In 36%"}, {"frequency_cm-1": 165, "symmetry": "Eu (⊥ c)", "relative_intensity": 8, "raman_active": false, "kinetic_energy": "O 71%, In 22%"}, {"frequency_cm-1": 185, "symmetry": "A1g", "relative_intensity": null, "raman_active": true, "kinetic_energy": "In 78%"}, {"frequency_cm-1": 189, "symmetry": "B2u", "relative_intensity": null, "raman_active": false, "kinetic_energy": "O 100%"}, {"frequency_cm-1": 201, "symmetry": "B1g", "relative_intensity": null, "raman_active": true, "kinetic_energy": "O 100%"}, {"frequency_cm-1": 214, "symmetry": "A2u (∥ c)", "relative_intensity": 50, "raman_active": false, "kinetic_energy": "F 48%, Ba 32%, O 18%"}, {"frequency_cm-1": 235, "symmetry": "A1g", "relative_intensity": null, "raman_active": true, "kinetic_energy": "F 96%"}, {"frequency_cm-1": 252, "symmetry": "Eu (⊥ c)", "relative_intensity": 100, "raman_active": false, "kinetic_energy": "O 88%"}, {"frequency_cm-1": 255, "symmetry": "Eg", "relative_intensity": null, "raman_active": true, "kinetic_energy": "O 89%"}, {"frequency_cm-1": 340, "symmetry": "A2u (∥ c)", "relative_intensity": 7, "raman_active": false, "kinetic_energy": "O 68%, F 28%"}, {"frequency_cm-1": 403, "symmetry": "A1g", "relative_intensity": null, "raman_active": true, "kinetic_energy": "O 85%"}, {"frequency_cm-1": 587, "symmetry": "Eu (⊥ c)", "relative_intensity": 73, "raman_active": false, "kinetic_energy": "O 93%", "motion": "stretches In–O"}, {"frequency_cm-1": 587, "symmetry": "Eg", "relative_intensity": null, "raman_active": true, "kinetic_energy": "O 94%", "motion": "stretches In–O"}, {"frequency_cm-1": 684, "symmetry": "A2u (∥ c)", "relative_intensity": 14, "raman_active": false, "kinetic_energy": "O 95%", "motion": "stretches In–O"}]}, "structure": {"cell": {"a": 4.2, "c": 22.729}, "sites": [["Ba", "2a", 0, 0, 0], ["Ba", "4e", 0, 0, 0.1765], ["In", "4e", 0, 0, 0.4082], ["O", "2b", 0, 0, 0.5], ["O", "8g", 0, 0.5, 0.1039], ["F", "4e", 0, 0, 0.296]], "relaxed_in": "r²SCAN", "starting_structure": "a calculated one from the Materials Project"}, "ground_state": {"method": "r²SCAN", "program": "dft", "energy_above_hull_meV_per_atom": 10, "magnetic_order": "none"}, "notes_on_the_results": {"notes": ["The Born charges, as means over directions and each element's atoms, are 2.64 for Ba, 3.14 for In, −2.25 for O and −1.49 for F."]}, "run_times": {"this_property": ["r²SCAN DFPT Γ-point phonons, permittivity and Born charges with their ground state (12 atoms, 49 k-points, 49-point k-mesh for the density and further k-points of its own for the field's response): 19 s on 16 vCPUs (AMD EPYC)."]}}